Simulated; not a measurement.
{"formula": "C4H20MnN4Te2", "space_group": "C2/c", "property": "vacancy", "of": {"defect": "H vacancy", "site": ["H", "8f", 0.0585, 0.1161, 0.3253], "charge": 0}, "method": {"name": "r²SCAN+rVV10 supercell, relaxed in a fixed cell", "program": "dft", "known_error": "In 25 pure metals the vacancy's energy was 0.3 eV from the measured one on average and up to 1.1 eV off, and five vacancies other than O's in compounds with a gap were 0.2 to 1.1 eV too low; no alloy or metallic compound was checked, and of magnetic compounds only two oxides, whose O vacancies were 0.3 and 0.9 eV too high."}, "notes": ["It is in an antiferromagnetic supercell of 124 atoms that repeats every 9.3 Å.", "In the compound the chemical potential of H is at most its element's, and wherever it is lower, the vacancy costs less by as much.", "Only the neutral defect was calculated, though in a crystal with a gap a charged one may cost less.", "An element's sites are numbered in the order in which the structure lists them.", "The values leave out spin–orbit coupling.", "The remaining notes are on the crystal's structure and ground state.", "Without a U, the gap in r²SCAN+rVV10 of a compound with moments on an open d shell can be several times too narrow.", "r²SCAN+rVV10 can choose the wrong magnetic order, or give one to a crystal that really has none."], "values": {"formation_energy_with_its_atom_put_in_its_element_eV": 1.24, "the_same_with_no_atom_moved_eV": 1.85, "element_as": "H₂ molecules", "change_of_net_moment_muB": 1.0}, "structure": {"cell": {"a": 17.486, "b": 6.2, "c": 11.919, "beta": 109.7}, "sites": [["N", "8f", 0.0644, 0.2031, 0.4008], ["N", "8f", 0.106, 0.2377, 0.0497], ["H", "8f", 0.0333, 0.3439, 0.3727], ["H", "8f", 0.0585, 0.1161, 0.3253], ["H", "8f", 0.0802, 0.3783, 0.0643], ["H", "8f", 0.1159, 0.259, 0.9706], ["H", "8f", 0.1639, 0.2978, 0.5506], ["H", "8f", 0.1714, 0.3805, 0.4118], ["H", "8f", 0.1733, 0.2064, 0.2316], ["H", "8f", 0.1859, 0.1055, 0.4559], ["H", "8f", 0.2133, 0.0625, 0.1366], ["H", "8f", 0.2265, 0.3455, 0.1504], ["Mn", "4a", 0, 0, 0], ["C", "8f", 0.1512, 0.2509, 0.4577], ["C", "8f", 0.1843, 0.2131, 0.1469], ["Te", "8f", 0.0692, 0.2737, 0.7178]], "relaxed_in": "r²SCAN+rVV10", "starting_structure": "a calculated one from the Materials Project"}, "ground_state": {"method": "r²SCAN+rVV10", "program": "dft", "energy_above_hull_meV_per_atom": 59, "magnetic_order": "antiferromagnetic"}, "notes_on_the_results": {"notes": ["Of the sites that DFT relaxed, the cheapest is H2.", "Relaxing moves the nearest atom, N, by 0.19 Å outwards.", "The crystal's gap in r²SCAN+rVV10 is 1.48 eV, and the vacancy leaves 1.0 empty states in it, about 0.8 eV above the valence band.", "A learned potential (PET-OMat) gave DFT its first guesses. It also pushed the atoms around this vacancy to look for other minima, and the lowest that it reached in that way led DFT to the same energy as another starting structure. From the undistorted crystal, DFT reached the same energy. Also relaxed: H1 from the undistorted crystal, 0.04 eV higher (its largest move is H's 0.39 Å); H3, 0.10 eV higher (its largest move is H's 0.39 Å and its shortest new contact is Mn–N at 1.88 Å); H4 from the undistorted crystal, 0.13 eV higher (its largest move is H's 0.59 Å and its shortest new contact is Mn–N at 1.88 Å). Further sites were relaxed only with that potential, which puts H9, H7, H10 and 3 more higher, though it can misrank them."]}, "run_times": {"this_property": ["The learned potential PET-OMat, relaxations of a supercell with a vacancy (123 atoms, 10 defect positions): 11 min on 16 vCPUs (AMD EPYC).", "r²SCAN+rVV10 relaxation in a fixed cell, 11 runs (8 k-points, spin-polarised): from 66 s (123 atoms, 7 steps) to 1.8 min (123 atoms, 12 steps) on 16 vCPUs (AMD EPYC), summing to 16 min.", "r²SCAN+rVV10 single point, 10 runs (spin-polarised): from 16 s (62 atoms, 16 k-points) to 61 s (123 atoms, 18 k-points) on 16 vCPUs (AMD EPYC), summing to 6.8 min.", "Together these used 8.9 vCPU-hours.", "Its runs, timed or not, include those on the perfect crystal, but not any shared ones behind its element's energy."]}}